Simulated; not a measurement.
{"formula": "CaCo2Ge2", "space_group": "I4/mmm", "property": "plasma frequency and Fermi velocity", "method": {"name": "r²SCAN", "program": "The DFT code and BoltzTraP2 26.3.1", "known_error": "In our tests on 28 metals, its plasma frequencies missed the measured ones by 13% in the median and were mostly too high, most of all in the magnets Fe and FeSn, at 1.7 and 2.6 times the measured."}, "notes": ["BoltzTraP2 interpolated the bands from 315 irreducible k-points. The sums over the Fermi surface are at 300 K, without spin–orbit coupling. The plasma frequency is Drude's, unscreened. All electrons are taken to have one mean free path λ, which isn't calculated. Correlations that make electrons heavier are left out.", "These are the figures of the magnetic order that is given, and can change much with that order."], "caution": "The crystal's structure or ground state is in some doubt; see the notes after the results.", "values": {"plasma_frequency_eV": 3.56, "rms_fermi_velocity_1e5_m_per_s": 4.81, "resistivity_times_mean_free_path_1e-16_ohm_m2": 19.2, "lowest_plasma_frequency_eV": 3.21, "highest_plasma_frequency_eV": 4.18, "resistivity_times_mean_free_path_along_best_axis_1e-16_ohm_m2": 15.6, "resistivity_times_mean_free_path_along_worst_axis_1e-16_ohm_m2": 21.8}, "structure": {"cell": {"a": 3.946, "c": 10.278}, "sites": [["Ca", "2a", 0, 0, 0], ["Co", "4d", 0, 0.5, 0.25], ["Ge", "4e", 0, 0, 0.368]], "relaxed_in": "r²SCAN", "starting_structure": "a calculated one from the Materials Project"}, "ground_state": {"method": "r²SCAN", "program": "dft", "energy_above_hull_meV_per_atom": 0, "magnetic_order": "antiferromagnetic", "kind_of_order_is_decided_in_this_method": false}, "notes_on_the_results": {"notes": ["The plasma frequency is 3.21 eV in the ab plane and 4.18 along c, with a root mean square of 3.56.", "The resistivity times λ is 21.8 × 10⁻¹⁶ Ω m² in the ab plane and 15.6 along c, with a harmonic mean of 19.2.", "The remaining notes are on the crystal's structure and ground state.", "The magnetic order is undecided, since the lowest states are too close to rank with confidence. DFT often gives a metal weak moments that the real one lacks, so this one's may not be real."]}, "run_times": {"this_property": ["r²SCAN single point with band energies, 5 runs (10 atoms, 600 k-points, spin-polarised): from 22 s (bands at 56 k-points) to 41 s (bands at 320 k-points) on 16 vCPUs (AMD EPYC), summing to 2.8 min.", "BoltzTraP2, band interpolation and Boltzmann transport, 3 runs (10 atoms): from 4 s (18 bands, 56 irreducible k-points) to 7 s (20 bands, 315 irreducible k-points) on 4 vCPUs (AMD EPYC), summing to 15 s.", "Together these used 46 vCPU-minutes."]}}